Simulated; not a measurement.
{"formula": "MgSiO3", "space_group": "Pnma", "property": "electric field gradients and quadrupole couplings", "method": {"name": "r²SCAN", "program": "dft", "known_error": "In our tests on 74 crystals, 83 quadrupole couplings of various elements lay typically 10% from the measured ones, and within 25% four times in five, though small ones can be far off."}, "notes": ["The gradients are for atoms at rest. Vzz is the tensor's principal value of largest size. A coupling is the size of eQVzz/h, for the isotope's tabulated quadrupole moment Q (Stone, IAEA, INDC(NDS)-0833, 2021). A site's number counts its element's sites in the structure's order.", "The remaining notes are on the crystal's structure and ground state.", "The measured crystal that matches it was made under high pressure, and may be only metastable at normal pressure.", "A real form can lie above another if it is made at high pressure or temperature. DFT can also misrank two forms, as r²SCAN puts rutile above anatase, and hcp Co above bcc.", "The gap in r²SCAN is typically 20 to 30% too narrow, by our tests."], "values": {"sites": {"Mg": {"Vzz_1e21_V_per_m2": -1.3, "asymmetry": 0.47, "Vzz_axis": "at 63° to its shortest bond (to O)", "isotope": "25Mg", "quadrupole_coupling_size_MHz": 6.25, "highest_NQR_line_MHz": 1.8}, "Si": {"Vzz_1e21_V_per_m2": -0.42, "asymmetry": 0.74}, "O1": {"Vzz_1e21_V_per_m2": 8.94, "asymmetry": 0.29, "isotope": "17O", "quadrupole_coupling_size_MHz": 5.53, "highest_NQR_line_MHz": 1.63}, "O2": {"Vzz_1e21_V_per_m2": 8.94, "asymmetry": 0.12, "isotope": "17O", "quadrupole_coupling_size_MHz": 5.54, "highest_NQR_line_MHz": 1.66}}}, "structure": {"cell": {"a": 4.933, "b": 6.899, "c": 4.774}, "sites": [["Mg", "4c", 0.0576, 0.25, 0.4849], ["Si", "4a", 0, 0, 0], ["O", "4c", 0.466, 0.25, 0.6034], ["O", "8d", 0.2015, 0.5534, 0.6965]], "relaxed_in": "r²SCAN", "starting_structure": "a measured one from the Crystallography Open Database"}, "ground_state": {"method": "r²SCAN", "program": "dft", "energy_above_hull_meV_per_atom": 201, "magnetic_order": "none"}, "notes_on_the_results": {"notes": ["The remaining notes are on the crystal's structure and ground state.", "The crystal lies 201 meV per atom above another structure of this formula, a measured one (COD 1548551) in space group P2_1/c."]}, "run_times": {"this_property": ["r²SCAN single point with electric field gradients (20 atoms, 240 k-points): 14 s on 4 vCPUs (Intel Xeon)."]}}